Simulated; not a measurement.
{"formula": "C22H12S4", "space_group": "C2/c", "property": "relaxed structure and formation energy", "method": {"name": "r²SCAN+rVV10", "program": "dft", "known_error": "On molecular and organic crystals with hydrogen in our tests, none with a Hubbard U, it put 14 formation energies 0.1 eV per atom below their measured enthalpies, and made volumes 5% too small, on average. Its competing phases and elements may have used any of our builds. Put on one zero, their energies agreed within 0.13 meV per atom in nine of ten, but about one magnetic run in fifty ended in another state."}, "notes": ["A learned potential took the relaxation's first steps, and DFT finished it. No distortion of lower symmetry was looked for, except any that an order of spins or orbitals brings, so the crystal may be unstable against one.", "The hull is built from a list of measured and predicted phases of these elements, in the same method. Most of those were relaxed by a learned potential and then loosely by DFT, which in a few left the potential's cell as it was.", "The formation energy leaves out zero-point energy, which matters with so much hydrogen.", "The cohesive energy is relative to free atoms, and not to free molecules.", "An organic compound can lie far above the hull and still keep, since its bonds change only over high barriers.", "The groups are judged by their atoms' distances, and leave out bonds to metals.", "A label such as C1 counts that element's sites, in the structure's order.", "The formation energy is relative to graphite, H₂ molecules and orthorhombic S₈.", "Our list of phases has no other structure of this formula, so none was compared."], "caution": "Some of these results are doubtful; see the notes after them.", "values": {"formation_energy_eV_per_atom": 0.08, "energy_above_hull_meV_per_atom": 182, "cohesive_energy_eV_per_atom": 5.44, "band_gap_eV": 1.59, "gap_is_direct": false, "least_direct_gap_eV": 1.7, "density_g_per_cm3": 1.58, "volume_Å3_per_atom": 11.17, "magnetic_order": "none", "covalent_groups_of_non_metals_per_formula_unit": {"C22H12S4": 1}, "dimensions_of_bonding": 0, "is_polar": false, "nearest_neighbours_Å": {"C–H": 1.08, "C–C": 1.36, "C–S": 1.72}, "neighbours": {"C1, C3, C8, C9, C10 and C11": "1 H at 1.08 to 1.09 Å and 2 C at 1.36 to 1.43 Å (C–C–C 112 to 126°)", "C2, C4, C5 and C7": "2 C at 1.39 to 1.43 Å (114 to 127° apart) and 1 S at 1.72 to 1.75 Å", "C6": "3 C (1 at 1.40 and 2 at 1.42 Å)", "H1, H2, H3, H4, H5 and H6": "1 C at 1.08 to 1.09 Å", "S1 and S2": "2 C at 1.72 to 1.75 Å (91 to 92° apart)"}, "lowest_mixture_of_other_formulas": [{"formula": "C", "share_of_atoms": 0.5}, {"formula": "CH4", "space_group": "I-43m", "share_of_atoms": 0.395, "formation_energy_eV_per_atom": -0.258, "structure_is_from": "the Materials Project"}, {"formula": "S", "share_of_atoms": 0.105}], "energy_above_that_mixture_meV_per_atom": 182}, "measured": ["Measured at 173 K: a = 38.113 Å, b = 5.826 Å, c = 7.870 Å and β = 93.77° (Chen et al., The Journal of Physical Chemistry C, 2011; COD 1501773). The relaxed volume is 2.6% smaller. In the measured cell, the relaxed fractional coordinates put every atom but H within 0.05 Å of its measured place, and every H within 0.19 Å. A measured place of H is often rough, above all where it was found with X-rays, which hardly see H and put it too near the atom that it is bonded to.", "Measured: volume 11.47 Å³/atom (173 K, diffraction)."], "structure": {"cell": {"a": 37.851, "b": 5.803, "c": 7.743, "beta": 93.39}, "sites": [["C", "8f", 0.0062, 0.1011, 0.0337], ["C", "8f", 0.0425, 0.1614, 0.0663], ["C", "8f", 0.0556, 0.3626, 0.1428], ["C", "8f", 0.0928, 0.3609, 0.1615], ["C", "8f", 0.1082, 0.162, 0.1001], ["C", "8f", 0.1459, 0.1644, 0.1122], ["C", "8f", 0.1582, 0.373, 0.1907], ["C", "8f", 0.1707, 0.0055, 0.057], ["C", "8f", 0.1942, 0.4194, 0.2183], ["C", "8f", 0.2065, 0.0539, 0.0821], ["C", "8f", 0.2182, 0.2584, 0.1631], ["H", "8f", 0.0126, 0.2322, 0.4306], ["H", "8f", 0.0388, 0.5006, 0.1845], ["H", "8f", 0.1619, 0.153, 0.4942], ["H", "8f", 0.203, 0.4216, 0.7808], ["H", "8f", 0.2256, 0.068, 0.5373], ["H", "8f", 0.2463, 0.2936, 0.1812], ["S", "8f", 0.0766, 0.0258, 0.5164], ["S", "8f", 0.124, 0.4445, 0.744]], "relaxed_in": "r²SCAN+rVV10", "before_relaxation": {"source": "a measured one from the Crystallography Open Database", "space_group": "C2/c", "cell": {"a": 38.113, "b": 5.826, "c": 7.87, "beta": 93.77}, "sites": [["C", "8f", 0.0059, 0.0989, 0.0333], ["C", "8f", 0.0425, 0.1636, 0.0662], ["C", "8f", 0.0552, 0.3599, 0.1434], ["C", "8f", 0.0924, 0.3593, 0.1609], ["C", "8f", 0.1076, 0.1644, 0.0985], ["C", "8f", 0.1454, 0.167, 0.1107], ["C", "8f", 0.1576, 0.3718, 0.1908], ["C", "8f", 0.1699, 0.0091, 0.0555], ["C", "8f", 0.1934, 0.4169, 0.2187], ["C", "8f", 0.2055, 0.0577, 0.0815], ["C", "8f", 0.217, 0.2584, 0.1633], ["H", "8f", 0.0113, 0.208, 0.4379], ["H", "8f", 0.0409, 0.4812, 0.1805], ["H", "8f", 0.1623, 0.1293, 0.501], ["H", "8f", 0.2014, 0.4464, 0.7745], ["H", "8f", 0.2222, 0.0476, 0.543], ["H", "8f", 0.2415, 0.2866, 0.1813], ["S", "8f", 0.0762, 0.0218, 0.5138], ["S", "8f", 0.1236, 0.4475, 0.7453]]}}, "notes_on_the_results": {"notes": ["The strongest bonds, judged by their lengths, form separate C₂₂H₁₂S₄ groups, and the shortest contact between those is H–H at 2.30 Å. Between atoms other than H it is C–S at 3.29 Å.", "No moments survive from a start with parallel spins.", "The band gap is indirect, from Γ to the zone-boundary point k = (0.5, 0.5, 0). The least direct gap lies at the zone-boundary point k = (0.5, 0.5, 0). Here k is in the reciprocal axes of the conventional cell.", "In our tests on crystals of molecules, so narrow a gap in r²SCAN+rVV10 was typically 25 to 40% narrower than HSE06's, which may itself be too narrow."]}, "run_times": {"relaxation_and_ground_state": ["The learned potential PET-MAD, first guess at the structure, which DFT may not use (76 atoms): 42 s on 4 vCPUs (AMD EPYC).", "r²SCAN+rVV10 single point (76 atoms, 15 k-points, spin-polarised): 28 s on 16 vCPUs (Intel Xeon).", "r²SCAN+rVV10 relaxation, 3 runs (76 atoms): from 14 s (15 k-points, 2 steps) to 38 s (15 k-points, 13 steps) on 16 vCPUs (Intel Xeon), summing to 73 s.", "r²SCAN+rVV10 single point with band energies, 3 runs (76 atoms, 15 k-points): from 22 s (bands at 28 k-points) to 31 s (bands at 44 k-points) on 16 vCPUs (Intel Xeon), summing to 76 s.", "Together these used 50 vCPU-minutes."]}}